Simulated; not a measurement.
{"formula": "Rb3NpF8", "space_group": "I4/mmm", "property": "magnetic ordering temperature, exchange couplings and magnons", "method": {"name": "r²SCAN+U (U = 1 eV on Np) fit to collinear orders' energies, with a classical Monte Carlo", "program": "The DFT code and UppASD 6.0.2", "known_error": "Our tests had too few crystals with such spins to give its error."}, "notes": ["These values belong to the calculated collinear order, which may well not be the real one, and another order would have others.", "The couplings are from the energies of collinear orders, with the relaxed crystal held. 6 runs were made, in cells of up to 24 atoms. The k-meshes have 18 to 27 points.", "The remaining notes are on the crystal's structure and ground state.", "The ground state's moments on neptunium are the spins alone, without the orbital moments that spin–orbit coupling brings. The real moments on neptunium, and their order, may be quite different, or they may vanish.", "r²SCAN+U can choose the wrong magnetic order, or give one to a crystal that really has none."], "caution": "The crystal's structure or ground state is in some doubt; see the notes after the results.", "structure": {"cell": {"a": 6.165, "c": 12.08}, "sites": [["Rb", "2a", 0, 0, 0], ["Rb", "4d", 0, 0.5, 0.25], ["Np", "2b", 0, 0, 0.5], ["F", "16m", 0.2058, 0.2058, 0.3957]], "relaxed_in": "r²SCAN+U (U = 1 eV on Np)", "starting_structure": "a calculated one from the Alexandria database"}, "values": {"curie_temperature_K": null}, "ground_state": {"method": "r²SCAN+U", "program": "dft", "energy_above_hull_meV_per_atom": 0, "magnetic_order": "ferromagnetic", "kind_of_order_is_decided_in_this_method": false}, "notes_on_the_results": {"notes": ["Because of the f moments of Np, none of the figures below is given as a value.", "They are fitted to E = −Σ J e·e over pairs of unit vectors, so a positive J favours parallel spins. There are 3 couplings, out to 8.7 Å, which take in those of longer bonds. They have as many terms as there are energies, so nothing tests the fit. The spins are Np 2.0 μB, by the orders' net moments. Spin–orbit coupling is left out, and the functional describes the f moments of Np badly, so what follows may be far from the truth.", "No coupling reaches 0.01 meV, so its spins are as good as free, and there are no values.", "The remaining notes are on the crystal's structure and ground state.", "The magnetic order is undecided, since the lowest states are too close to rank with confidence."]}, "run_times": {"this_property": ["r²SCAN+U single point, 2 runs (24 atoms, 25 k-points, spin-polarised): 16 to 26 s each on 16 vCPUs (Intel Xeon).", "r²SCAN+U single point, 4 runs (24 atoms, spin-polarised): from 47 s to 59 s (both of those: 18 k-points) on 4 vCPUs (Intel Xeon), summing to 3.6 min.", "Together these used 26 vCPU-minutes."]}}